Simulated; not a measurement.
{"formula": "CoAu3Sn6", "space_group": "P2_1/c", "property": "orbital make-up of the electronic states", "method": {"name": "r²SCAN, with Löwdin's projections of the states", "program": "our DFT code", "known_error": "In our tests on 61 crystals, our DFT code and VASP agreed within 0.05 eV on a centre and 1 point on a share nine times in ten, but another choice of orbitals often changes a share by 10 to 60% of itself, and typically moves a centre by 0.1 eV, or by 0.3 for an early metal's d and 0.7 for a metal's p."}, "notes": ["Our DFT code projects the states on free atoms' orbitals, made orthogonal by Löwdin's method, and our own script averages over energy, so counts and shares are approximate.", "A shell's centre is the mean energy of the middle 80% of its filled states, over all its element's atoms, and its marks are the means around their 10% and 90% points. Its count includes its share of the bonds, so a formally empty shell has one too.", "Energies are from the Fermi level, and states are counted down to −12 eV, or −17 for Sn 5s and Sn 5p. A shell may have gaps between its marks, so its centre is a mean and needn't be a level. Weight in a distant band can pull a mark far out, and the centre too.", "Densities of states are of both spins, and are converged to about 5%, except beside narrow peaks and in dips. Those at the Fermi level are averaged over about 0.1 eV, so beside a steep edge they take in its tail.", "The rest of the states lies in shells that aren't named, such as most elements' outer s, or in no orbital, as between the atoms. Most metals' empty p shells aren't projected on, so their neighbours' counts and shares take in part of that weight.", "These states are calculated without spin–orbit coupling, which would split Au 5d and Sn 5p.", "The remaining notes are on the crystal's structure and ground state.", "r²SCAN puts the magnetic metals Cr, Fe and Co too low in energy beside many of their compounds, so one that has been made can seem unstable, most of all where that element is among its competing phases. r²SCAN puts grey tin, the reference for Sn, about 0.1 eV per atom too far below white tin, the metal (against the real difference in Mehl et al., arXiv:2010.07168). So a metal's formation energy can be about 0.1 eV too high for each Sn atom, as our fit to measured intermetallics also finds, with a wide scatter. That changes its energy above the hull only where elemental Sn is a competing phase.", "r²SCAN can give a metal moments that are too large, or that the real one lacks, and can choose the wrong order."], "caution": "The crystal's structure or ground state is in some doubt; see the notes after the results.", "values": {"filled_shells": {"Co 3d": {"electrons_per_atom": 8.0, "centre_eV": -1.83, "lower_mark_eV": -3.5, "upper_mark_eV": -0.7}, "Au 5d": {"electrons_per_atom": 9.6, "centre_eV": -5.18, "lower_mark_eV": -6.4, "upper_mark_eV": -3.8}, "Sn 5s": {"electrons_per_atom": 1.6, "centre_eV": -7.15, "lower_mark_eV": -10.0, "upper_mark_eV": -2.2}, "Sn 5p": {"electrons_per_atom": 2.6, "centre_eV": -3.45, "lower_mark_eV": -7.7, "upper_mark_eV": -0.7}}, "states_at_the_fermi_level_per_eV_per_atom": 0.41, "mean_states_per_eV_per_atom_in_ranges_from_the_fermi_level": {"−1.5 to 0 eV": 0.56, "−0.3 to 0 eV": 0.42, "0 to 0.3 eV": 0.43, "0 to 1.5 eV": 0.44}, "shares_at_the_fermi_level_percent": {"Sn 5p": 53, "Co 3d": 22, "Sn 5s": 10, "Au 5d": 6, "the rest": 9}, "states_at_the_fermi_level_per_eV_per_atom_of_its_element": {"Co 3d": 0.89, "Au 5d": 0.087, "Sn 5s": 0.07, "Sn 5p": 0.36}}, "structure": {"cell": {"a": 7.038, "b": 6.584, "c": 11.592, "beta": 123.59}, "sites": [["Co", "2a", 0, 0, 0], ["Au", "2d", 0.5, 0, 0.5], ["Au", "4e", 0.1909, 0.1748, 0.7063], ["Sn", "4e", 0.0867, 0.1712, 0.4186], ["Sn", "4e", 0.2448, 0.6298, 0.4071], ["Sn", "4e", 0.3867, 0.5541, 0.7293]], "relaxed_in": "r²SCAN", "starting_structure": "a calculated one from the Alexandria database"}, "ground_state": {"method": "r²SCAN", "program": "our DFT code", "energy_above_hull_meV_per_atom": 66, "magnetic_order": "antiferromagnetic"}, "notes_on_the_results": {"notes": ["Within 1.5 eV of the Fermi level the density of states, per eV and atom and averaged over about 0.1 eV, is highest (0.79) at the lower end of that range. Within 1.5 eV of the Fermi level it is lowest (0.41) at +0.90 eV.", "The remaining notes are on the crystal's structure and ground state.", "In its magnetic order, a distortion strains the crystal by up to 0.2% and shifts atoms by up to 0.01 Å, which is averaged out in the structure that is given."]}, "run_times": {"this_property": ["Our DFT code, r²SCAN single point with density of states, 2 runs (40 atoms, 4×4×4 k-mesh, 7×7×7 k-mesh for the density of states, spin-polarised): 32 to 34 min each on 16 vCPUs."]}}